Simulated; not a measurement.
{"formula": "Sr2Ti2O5", "space_group": "C2/m", "property": "orbital make-up of the electronic states", "method": {"name": "r²SCAN+U (U = 1.4 eV on Ti), with Löwdin's projections of the states", "program": "our DFT code", "known_error": "In our tests on eleven compounds of Cr to Ni, VASP's U, which acts on other orbitals than our DFT code's, gave the d states 1 to 9 points more of the valence edge, in one made the lowest empty state another band's, and moved the d states' centre up by up to 0.4 eV and the anion's p down by up to 0.6 in the five where those were compared, while another choice of orbitals often changes a share by 10 to 60% of itself."}, "notes": ["Our DFT code projects the states on free atoms' orbitals, made orthogonal by Löwdin's method, and our own script averages over energy, so counts and shares are approximate.", "A shell's centre is the mean energy of the middle 80% of its filled states, over all its element's atoms, and its marks are the means around their 10% and 90% points. Its count includes its share of the bonds, so a formally empty shell has one too.", "What a shell has below the lowest energy that is counted, as in the 2s bands of N, O and F, is left out, so its count can be short.", "Energies are from the Fermi level, and states are counted down to −12 eV. A shell may have gaps between its marks, so its centre is a mean and needn't be a level. Weight in a distant band can pull a mark far out, and the centre too.", "The U lowers the filled states of the shell that it acts on and raises the empty ones, so these figures depend on its size.", "Densities of states are of both spins, and are converged to about 5%, except beside narrow peaks and in dips. Those at the Fermi level are averaged over about 0.1 eV, so beside a steep edge they take in its tail.", "The rest of the states lies in shells that aren't named, such as most elements' outer s, or in no orbital, as between the atoms. Most metals' empty p shells aren't projected on, so their neighbours' counts and shares take in part of that weight.", "The empty d shell of Sr is projected on for the shares, and not for the counts.", "The d shell of Sr is wide enough to take in part of the neighbours' states, so its weight at the Fermi level can be too high.", "The remaining notes are on the crystal's structure and ground state.", "r²SCAN+U can choose the wrong magnetic order, or give one to a crystal that really has none.", "A U can give moments to a compound with one d electron that really has none, as it does the metal SrVO₃, and VO₂, whose ions really pair.", "With a U, an order of the d orbitals can distort a crystal far more than it really does."], "caution": "The crystal's structure or ground state is in some doubt; see the notes after the results.", "structure": {"cell": {"a": 7.885, "b": 15.683, "c": 5.588, "beta": 134.86}, "sites": [["Sr", "8j", 0.2493, 0.1322, 0.4963], ["Ti", "4e", 0.25, 0.25, 0], ["Ti", "4i", 0.2539, 0, 0.0188], ["O", "2a", 0, 0, 0], ["O", "2d", 0, 0.5, 0.5], ["O", "4g", 0, 0.2407, 0], ["O", "4h", 0, 0.2598, 0.5], ["O", "8j", 0.2481, 0.1204, 0.9518]], "relaxed_in": "r²SCAN+U (U = 1.4 eV on Ti)", "starting_structure": "a calculated one from the Open Quantum Materials Database"}, "values": {"filled_shells": {"Ti 3d": {"electrons_per_atom": 2.2, "centre_eV": -4.67, "lower_mark_eV": -6.8, "upper_mark_eV": -0.5}, "O 2p": {"electrons_per_atom": 5.1, "centre_eV": -5.33, "lower_mark_eV": -6.7, "upper_mark_eV": -3.9}}, "states_at_the_fermi_level_per_eV_per_atom": 0.11, "mean_states_per_eV_per_atom_in_ranges_from_the_fermi_level": {"−1.5 to 0 eV": 0.15, "−0.3 to 0 eV": 0.14, "0 to 0.3 eV": 0.17, "0 to 1.5 eV": 0.39}, "shares_at_the_fermi_level_percent": {"Ti 3d": 65, "Sr 4d": 13, "O 2p": 12, "the rest": 10}, "states_at_the_fermi_level_per_eV_per_atom_of_its_element": {"Sr 4d": 0.061, "Ti 3d": 0.31, "O 2p": 0.024}}, "ground_state": {"method": "r²SCAN+U", "program": "our DFT code", "energy_above_hull_meV_per_atom": 72, "magnetic_order": "antiferromagnetic"}, "notes_on_the_results": {"notes": ["Within 1.5 eV of the Fermi level the density of states, per eV and atom and averaged over about 0.1 eV, is highest (0.58) at +0.70 eV. It stays above half of that from +0.33 to +0.97 eV. Unaveraged, it is under 0.002, as in a gap or a very light band, from about −3.23 to −1.38 eV.", "The remaining notes are on the crystal's structure and ground state.", "The crystal's structure is within 0.1 Å of space group Imma.", "The crystal's relaxation began in space group Imma with 18 atoms in the primitive cell, and didn't keep that symmetry.", "The lowest calculated mixture of competing phases rests on the fitted energy of Ti, with which that metal's compounds are usually off by 0.1 eV for each of its atoms, and seldom by over 0.3. Alloys and other metal-rich compounds of Ti are left out in r²SCAN+U, and one of them might lower the mixture.", "The electrons with a U may settle in several states, and this is the lowest that a search found in this cell.", "The crystal comes out as a metal with its U, which suits insulators: a U favours moments, and an order of charges or orbitals that would open a gap can be missed."]}, "run_times": {"this_property": ["Our DFT code, r²SCAN+U single point with density of states, 2 runs (36 atoms, 5×5×5 k-mesh, 900-point k-mesh for the density of states, spin-polarised): 4.2 to 4.7 min each on 16 vCPUs (AMD EPYC).", "Of these, the runs added for the analysis of the shells (methods run: r²SCAN+U) used 75 vCPU-minutes.", "Of these, the runs added for the analysis of the Fermi level (methods run: r²SCAN+U) used 66 vCPU-minutes.", "A calculation may also rest on runs that weren't added for it."]}}